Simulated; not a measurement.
{"formula": "MoP2O7", "space_group": "C2", "property": "relaxed structure and formation energy", "method": {"name": "r²SCAN+U (U = 2.7 eV on Mo)", "program": "dft", "known_error": "On oxides and halides with a U in our tests, it missed measured formation enthalpies by 0.03 eV per atom and volumes by 1% on average. Its competing phases and elements may have used any of our builds. Put on one zero, their energies agreed within 0.13 meV per atom in nine of ten, but about one magnetic run in fifty ended in another state."}, "notes": ["A learned potential took the relaxation's first steps, and DFT finished it. No distortion of lower symmetry was looked for, except any that an order of spins or orbitals brings, so the crystal may be unstable against one.", "The hull is built from a list of measured and predicted phases of these elements, in the same method. Most of those were relaxed by a learned potential and then loosely by DFT, which in a few left the potential's cell as it was.", "The energies of the metals with a U, and of O₂, F₂ and Cl₂, each have a shift that is fitted to measured formation enthalpies.", "A label such as O1 counts that element's sites, in the structure's order.", "The formation energy is relative to Mo's fitted energy, black P (measured enthalpies usually start from red P or else from white P, which lies higher) and O₂'s fitted energy.", "The relaxed crystal is itself among the listed phases, one from the Materials Project.", "Its gap is called direct or indirect in the zone of the magnetic cell, which is twice as large as the crystal's primitive cell and folds its bands.", "The gap in r²SCAN+U may be too narrow, but a U on Mo or W can also open a gap in a crystal that is really a metal.", "r²SCAN+U can choose the wrong magnetic order, or give one to a crystal that really has none."], "caution": "Some of these results are doubtful; see the notes after them.", "structure": {"cell": {"a": 6.612, "b": 8.116, "c": 4.6, "beta": 101.83}, "sites": [["Mo", "2a", 0, 0, 0], ["P", "4c", 0.1996, 0.3441, 0.416], ["O", "2b", 0, 0.4267, 0.5], ["O", "4c", 0.1398, 0.1775, 0.2783], ["O", "4c", 0.1414, 0.8256, 0.2976], ["O", "4c", 0.2407, 0.9642, 0.8078]], "relaxed_in": "r²SCAN+U (U = 2.7 eV on Mo)", "before_relaxation": {"source": "a calculated one from the Materials Project", "space_group": "C2", "cell": {"a": 6.696, "b": 8.086, "c": 4.666, "beta": 101.97}, "sites": [["Mo", "2a", 0, 0, 0], ["P", "4c", 0.1992, 0.3482, 0.415], ["O", "2b", 0, 0.4303, 0.5], ["O", "4c", 0.1414, 0.1802, 0.2753], ["O", "4c", 0.1422, 0.8297, 0.298], ["O", "4c", 0.2382, 0.9728, 0.7995]]}}, "values": {"formation_energy_eV_per_atom": -2.325, "energy_above_hull_meV_per_atom": 20, "band_gap_eV": 1.51, "gap_is_direct": false, "least_direct_gap_eV": 1.68, "density_g_per_cm3": 3.71, "volume_Å3_per_atom": 12.08, "magnetic_order": "antiferromagnetic", "kind_of_order_is_decided_in_this_method": true, "net_moment_μB_per_formula_unit": 0.0, "dimensions_of_bonding": 3, "is_polar": true, "nearest_neighbours_Å": {"P–O": 1.51, "Mo–O": 1.99}, "neighbours": {"Mo": "6 O (2 at 1.99, 2 at 2.02 and 2 at 2.06 Å) [MoO₆ octahedron, angles 84 to 97°]", "P": "4 O (2 at 1.51, 1 at 1.53 and 1 at 1.60 Å)", "O1": "2 P at 1.60 Å (130° apart)", "O2": "1 P at 1.51 Å and 1 Mo at 2.02 Å (P–O–Mo 162°)", "O3": "1 P at 1.51 Å and 1 Mo at 2.06 Å (P–O–Mo 131°)", "O4": "1 P at 1.53 Å and 1 Mo at 1.99 Å (P–O–Mo 137°)"}, "lowest_mixture_of_other_formulas": [{"formula": "Mo2O(PO4)(P2O7)", "space_group": "P2_1/c", "share_of_atoms": 0.567, "formation_energy_eV_per_atom": -2.306, "structure_is_from": "the Materials Project"}, {"formula": "MoP3O9", "space_group": "Cc", "share_of_atoms": 0.433, "formation_energy_eV_per_atom": -2.367, "structure_is_from": "the Materials Project"}], "energy_above_that_mixture_meV_per_atom": 8}, "measured": ["Measured on MoP2O7 (Pa-3): volume 12.53 Å³/atom (diffraction)."], "notes_on_the_results": {"notes": ["Through its 6 O, Mo shares corners with 6 P. Through its 4 O, P shares corners with 3 Mo and 1 P (P–O–P 130°).", "The crystal lies 20 meV per atom above another structure of this formula, one from the Materials Project in space group P2_1. That structure has a formation energy of −2.345 eV per atom and 13.8 Å³ per atom, and is listed with 20 atoms in its primitive cell. On its own mesh of k-points, that structure's gap is 1.7 eV in r²SCAN+U (a full calculation may find another magnetic order, and a gap that differs by about 1 eV).", "Another structure of this formula, one from the Materials Project in space group Pa-3, lies 21 meV per atom above the crystal.", "Occupations of the d shells' natural orbitals, out of 1 for each spin, with U = 2.7 eV on Mo: Mo, majority 0.98, 0.97, 0.32, 0.31, 0.27 and minority 0.29 × 2, 0.20, 0.15, 0.13.", "The electrons with a U may settle in several states, and this is the lowest that a search found in this cell."]}, "run_times": {"relaxation_and_ground_state": ["The learned potential PET-MAD, first guess at the structure, which DFT may not use (10 atoms): 12 s on 4 vCPUs (AMD EPYC).", "r²SCAN+U single point, 2 runs (10 atoms, spin-polarised): 5 s (80 k-points) and 11 s (360 k-points) on 16 vCPUs (AMD EPYC).", "r²SCAN+U single point, 5 runs (spin-polarised): from 7 s (10 atoms, 80 k-points) to 92 s (20 atoms, 180 k-points) on 4 vCPUs, summing to 2.5 min.", "r²SCAN+U search for the lowest filling of the orbitals, 2 runs (spin-polarised, light settings): 10 s (20 atoms, 12 k-points) and 27 s (10 atoms, 24 k-points) on 4 vCPUs.", "r²SCAN+U relaxation (10 atoms, 80 k-points, spin-polarised, 8 steps): 18 s on 4 vCPUs (AMD EPYC 9R45).", "r²SCAN+U single point, 8 runs (light settings): from 9 s (10 atoms, 80 k-points) to 18 s (20 atoms, 40 k-points, spin-polarised) on 4 vCPUs (AMD EPYC), summing to 1.8 min.", "r²SCAN+U single point, 2 runs (20 atoms, spin-polarised, light settings): 8 s (48 k-points) and 9 s (40 k-points) on 16 vCPUs (AMD EPYC).", "r²SCAN+U single point with band energies, 2 runs (20 atoms, 180 k-points, spin-polarised): 14 s (bands at 10 k-points) and 20 s (bands at 90 k-points) on 16 vCPUs (AMD EPYC).", "Together these used 40 vCPU-minutes."]}}